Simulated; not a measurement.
{"formula": "CsNbOBr4", "space_group": "C2", "property": "refractive index and optical absorption", "method": {"name": "r²SCAN+rVV10 by independent particles, moved to HSE06's gap, without excitons, local fields, phonons or spin–orbit coupling", "program": "dft", "known_error": "In our tests on 54 crystals with direct gaps over 1.2 eV, it missed the refractive index measured below the gap by 3% on average, while Abbe numbers were about a quarter too high, and absorption near the edge was often only half the measured."}, "notes": ["The onsets share the error of HSE06's gap. In our tests on 25 oxides of early transition metals to which it gave 2 to 4 eV, HSE06 missed the measured gap, mostly an edge of absorption, by 0.4 eV on average, and was usually too wide.", "The remaining notes are on the crystal's structure and ground state.", "The gap of a halide in r²SCAN+rVV10 is typically 25 to 35% too narrow, by our tests."], "caution": "Some of these results are doubtful; see the notes after them.", "values": {"refractive_index_at_long_wavelengths": 2.08, "electronic_permittivity": 4.34, "refractive_index_at_589_nm": 2.23, "refractive_index_at_589_nm_by_polarisation": {"along b": 2.01, "nearly perpendicular to the ab plane": 2.27, "at 3° from a": 2.4}, "birefringence_at_long_wavelengths": 0.234, "birefringence_at_589_nm": 0.386, "abbe_number": 7.0, "onset_of_direct_absorption_at_1_per_μm_eV": 2.88, "onset_above_band_gap_eV": 0.02, "onset_of_direct_absorption_at_10_per_μm_eV": 2.98, "direct_absorption_at_589_nm_per_μm": 0, "efficiency_of_an_ideal_solar_cell_0.5_μm_thick_by_direct_absorption_percent": 5.9}, "structure": {"cell": {"a": 12.97, "b": 4.059, "c": 8.337, "beta": 110.05}, "sites": [["Cs", "2a", 0, 0, 0], ["Nb", "2b", 0, 0.571, 0.5], ["O", "2b", 0, 1.0024, 0.5], ["Br", "4c", 0.1421, 0.4937, 0.3566], ["Br", "4c", 0.1534, 0.4975, 0.7914]], "relaxed_in": "r²SCAN+rVV10", "starting_structure": "a calculated one, made by putting other elements into a structure from the Materials Project or the Crystallography Open Database and relaxing it with the learned potential PET-OMat"}, "ground_state": {"method": "r²SCAN+rVV10", "program": "dft", "energy_above_hull_meV_per_atom": 14, "magnetic_order": "none"}, "notes_on_the_results": {"notes": ["Every transition is moved up by 0.69 eV, which makes the least direct gap 2.88 eV, as in HSE06. The band gap in HSE06 is 2.86 eV, and without phonons nothing is absorbed between the two.", "The transition across r²SCAN+rVV10's least direct gap, at Γ, is weak: its Kane energy 2|p|²/m is 0.69 eV, as a mean over polarisations. The first transition at that point whose mean Kane energy is 1 eV or more lies 2.29 eV higher.", "Some polarisation reaches 1 per μm at 2.88 eV, and at 3.05 eV all of them do, a spread of 0.17 eV. The first polarisation lies at 8° from a and the last along b, 90° apart.", "Up to 10 eV, the mean ε₂, smoothed by 0.1 eV, has 5 peaks, of which the lowest in energy and the most prominent are 3.7 at 3.1 eV, 3.8 at 3.9 eV, 3.9 at 7.0 eV and 3.9 at 9.0 eV.", "Sunlight (AM1.5G) offers 2.7 mA/cm² above the band gap of 2.86 eV, of which a film 500 nm thick on a mirror, with no reflection at its front, absorbs 2.5. With only the radiative loss of a perfect absorber with that gap, a film's efficiency would be 5.9%.", "Spin–orbit coupling, which is left out, narrows the least direct gap by 0.13 eV, and may move the onsets by as much.", "The remaining notes are on the crystal's structure and ground state.", "The crystal's strongest bonds, judged by their lengths, formed layers before its relaxation, and now form a three-dimensional network."]}, "run_times": {"this_property": ["HSE06 single point with band energies (7 atoms, 60 k-points, bands at 5 k-points): 11 s on 16 vCPUs (AMD EPYC).", "r²SCAN+rVV10 single point with independent-particle optics (7 atoms, 108 k-points, 70 bands, k·p interpolation between the k-points): 44 s on 4 vCPUs (Intel Xeon).", "r²SCAN+rVV10 single point with independent-particle optics (7 atoms, 108 k-points, 1 k-point for the optics, 19 empty bands): 36 s on 4 vCPUs (Intel Xeon).", "Together these used 8.3 vCPU-minutes."]}}